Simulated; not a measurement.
{"fragment": "Ru(Me-amd)2(CO)2", "formula": "RuC10H18N4O2", "covered_by": "Ru*, 36 in the cell, or 22.3 a nm²", "abbreviations": {"Me-amd": "N,N'-dimethylacetamidinate, C4H9N2"}, "face": "RuAl(100)", "about": "Part of a network of reactions for the thermal atomic layer deposition of RuAl on itself. The slab was cut from the crystal at rev-vdW-DF2's lattice (a = 2.993 Å), and is 8.8 Å thick, with its lowest 57% of atoms held and Al outermost. In rev-vdW-DF2 it had the lowest surface energy of 8 endings of 5 low-index faces that aren't polar, each in its smallest cell, at chemical potentials midway between those of the film's equilibria with its two neighbouring solids. In rev-vdW-DF2's tests of this slab with Cl, CO and an adatom, a finer k-mesh than the energies' moved an energy of adsorption by up to 0.02 eV (0.9%), a wider cell (where the site was the same) by 0.02 eV (0.9%), and more held layers by 0.02 eV (1.2%), where the percentages are of those energies' mean size.", "method": "Plane-wave PAW DFT in our DFT code. rev-vdW-DF2 made the structures and vibrations, from starts that learned potentials proposed, and r²SCAN+rVV10, optB88-vdW and RPBE are single points on those structures. optB88-vdW is close kin to rev-vdW-DF2, so their agreement shows little. RPBE has no dispersion, so it binds large fragments too weakly, to the slab and to each other. A star marks what is adsorbed. Energies are electronic, with no zero-point energy unless they say so. PET-MAD ran with D3 dispersion. The slab is Al72Ru54, with its lowest 72 atoms held, in a cell of 1.61 nm² by 30 Å, with a dipole correction. Its k-mesh is 2×2 shifted for structures and 3×3 for energies, which are extrapolated from a Gaussian smearing of 0.2 eV. Each energy had a search for lower electronic states. rev-vdW-DF2's also tested for a magnet, and the other methods have spin only where it found one. In a bond or a structure the slab's atoms are marked (s) and the layer's (l), and z is from the slab's highest atom under the layer alone. Atoms count as bonded within 1.22 times the sum of their covalent radii plus 0.1 Å, and hollows of different stacking aren't told apart. Wavenumbers are with the slab held still, so by the reduced mass the stretch of a bond to one of its atoms is too low, by up to about half where that atom is much the lighter. The layer is held still too, so the stretch of a heavy atom's bond to one of its light atoms can be several times too low. The layer serves as the surface. Its atoms stay near their places in the lowest arrangement found in which all touch the slab, and none of the slab's moves by over about 1.8 Å. Each energy is taken against that layer alone. Whatever the equation names is added to the whole layer. Whether such a layer would form, or last at a process's temperature, isn't tested here.", "the_layer_alone_in_rev-vdW-DF2": {"copies_by_their_bonds": {"Ru to 4 Al and 1 Ru": 18, "Ru to 1 Al": 10, "no bond to the slab": 8}, "contacts_of_bonding_length_between_copies": {"Ru–Ru": 124}}, "known_errors": ["Against 9 binding energies of H, O and small molecules on Ru, Rh and Ir, derived from measurements, the mean absolute error was 0.33 eV (29% of the mean size) in rev-vdW-DF2, 0.49 (43%) in r²SCAN+rVV10, 0.33 (29%) in optB88-vdW and 0.29 (25%) in RPBE. In rev-vdW-DF2, all of them were too strong. RPBE's error is mostly that of NH₃ and two alkanes, which it binds too weakly or not at all. In rev-vdW-DF2, 7 differences between them of over 0.2 eV (0.61 on average) were 25% off, and 100% had the right sign. So rev-vdW-DF2 missed our pass mark (0.2 eV and 25%, with differences under 50% off and 85% right in sign). Trends between faces are barely tested. No measured case had a halogen, a precursor or a large ligand, or was on Mo or a compound.", "In all 26 whole reactions that were checked against tabulated enthalpies (of metal halides, carbonyls and RuO₄), all four methods put the way from the gaseous precursor to the film too far uphill, by a mean 1.6 to 1.9 eV a molecule (47% to 57% of the mean size). Their spread doesn't show this error, and how it's shared among the steps is unknown.", "That check is of clean faces. Among spectators only two values were checked, water's binding among O on Ru and CO's barrier to burning among O on Rh (with 0.44 of a layer, against the measured 0.5), and the mean absolute error was 0.18 eV (20% of the mean size) in rev-vdW-DF2, 0.33 (37%) in r²SCAN+rVV10, 0.18 (21%) in optB88-vdW and 0.27 (30%) in RPBE. These are too few for a pass.", "A lower arrangement may exist. A fragment that is no step's reactant has seldom had such a start.", "Of 161 random states and tops on covered faces, a search twice as long from another seed found one lower by over 0.1 eV for 29 (18%), by 1.12 eV at most, and only a higher one for 25. It found one for 1 of the 2 that had none.", "In 14 random cases with no spin in the narrower cells, VASP's r²SCAN+rVV10 gave the saddles' heights over their two ends within 0.008 eV of this program's on average (1.0% of their mean size), and 0.04 eV at worst."], "search": "The learned potential PET-MAD relaxed 112 starts, and then 96 changes to the lowest. The starts brought the free molecule down onto the layer, and as that could bond its centre to the surface, 24 more were docked. Another learned potential relaxed the lowest again, with more starts. DFT relaxed 5 of the proposed structures. The given state is from one that was taken from the path of a step.", "reaction": "Ru(Me-amd)2(CO)2(g) → Ru(Me-amd)2(CO)2*", "its_energy_eV": {"covered": {"rev-vdW-DF2": -6.71, "r²SCAN+rVV10": -6.92, "optB88-vdW": -6.54, "RPBE": -2.87, "range": "4.05 eV, 70% of their mean size (0.38 eV without RPBE)", "signs": "agree"}, "clean": {"rev-vdW-DF2": -2.19, "r²SCAN+rVV10": -2.23, "optB88-vdW": -2.43, "RPBE": -0.07}}, "rise_from_the_clean_face_eV": {"rev-vdW-DF2": -4.52, "r²SCAN+rVV10": -4.69, "optB88-vdW": -4.11, "RPBE": -2.8, "range": "1.89 eV, 47% of their mean size (0.58 eV without RPBE)", "signs": "agree"}, "in_rev-vdW-DF2": {"bonded": "Ru to 4 Ru; N to 1 Ru (×2); N to 2 Ru (×2); C to 1 Ru (×2)", "bonded_on_the_clean_face": "Ru to 1 Al; N to 1 Al; O to 1 Al (×2); C to 1 Al", "bonds_to_the_slab_Å": {"Ru1–Ru(l)": [2.81, 2.92, 2.99, 3.06], "N6–Ru(l)": [2.05], "N12–Ru(l)": [2.06, 2.33], "N21–Ru(l)": [2.03], "C22–Ru(l)": [2.22], "N27–Ru(l)": [2.04, 2.21], "C32–Ru(l)": [2.0]}, "own_bonds_Å": {"Ru1–N6": 2.14, "C2–N6": 1.49, "Ru1–C7": 2.29, "N6–C7": 1.41, "C7–C8": 1.51, "C7–N12": 1.42, "N12–C13": 1.49, "Ru1–N21": 2.24, "C17–N21": 1.48, "N21–C22": 1.47, "C22–C23": 1.52, "C22–N27": 1.46, "N27–C28": 1.48, "Ru1–C32": 2.03, "C32–O33": 1.21, "Ru1–C34": 1.85, "C34–O35": 1.17}, "bader_charge_e": -1.25, "bader_charges_e": {"Ru1": 0.66, "C2": 0.29, "N6": -1.0, "C7": 0.65, "C8": 0.03, "N12": -0.98, "C13": 0.28, "C17": 0.29, "N21": -0.94, "C22": 0.46, "C23": 0.01, "N27": -0.94, "C28": 0.3, "C32": 0.65, "O33": -1.13, "C34": 0.87, "O35": -1.13}, "work_function_eV": {"the_layer_alone": 5.03, "with_it": 4.08}, "moment_of_the_cell_μB": {"the_layer_alone": 4.89, "with_it": 2.1}, "wavenumbers_cm-1": "52 72 86 91 110 120 130 138 139 149 166 184 186 196 220 225 227 237 243 250 257 275 280 288 299 310 332 356 364 376 378 396 402 428 451 465 480 494 507 509 516 566 576 604 644 720 759 847 914 986 988 998 1002 1031 1048 1058 1073 1077 1080 1085 1088 1120 1129 1130 1180 1216 1262 1345 1356 1381 1382 1385 1389 1409 1413 1415 1417 1422 1423 1429 1433 1440 1441 1449 1461 1602 1919 2903 2903 2911 2920 2924 2926 2975 2976 2991 2995 3004 3006 3020 3022 3023 3026 3040 3087", "structure_Å": "Ru1 0.00 0.00 5.11; C2 -0.20 3.09 5.72; H3 0.23 2.76 6.68; H4 -0.95 3.89 5.88; H5 0.61 3.49 5.10; N6 -0.83 1.97 4.98; C7 -1.86 1.25 5.62; C8 -2.19 1.59 7.06; H9 -2.96 2.38 7.06; H10 -1.32 1.96 7.61; H11 -2.58 0.73 7.60; N12 -2.93 0.74 4.85; C13 -3.85 -0.12 5.64; H14 -4.46 0.49 6.32; H15 -3.30 -0.87 6.22; H16 -4.53 -0.64 4.95; C17 -0.75 -2.92 5.88; H18 -0.83 -3.98 5.60; H19 -1.72 -2.45 5.67; H20 -0.53 -2.83 6.96; N21 0.28 -2.22 5.08; C22 1.59 -2.90 5.04; C23 1.88 -3.86 6.19; H24 1.17 -4.69 6.20; H25 1.84 -3.36 7.17; H26 2.89 -4.28 6.06; N27 2.66 -1.96 4.75; C28 3.47 -1.50 5.89; H29 4.04 -2.34 6.33; H30 2.83 -1.07 6.68; H31 4.18 -0.75 5.55; C32 1.84 0.77 4.75; O33 2.61 1.58 5.22; C34 0.37 -0.06 6.93; O35 0.62 -0.13 8.07; Ru(l) -0.42 1.94 2.97; Ru(l) 2.00 -0.50 3.22; Ru(l) -0.18 -2.21 3.11; Ru(l) -2.27 -0.08 3.07; Ru(l) -4.25 1.72 3.20; Ru(l) 1.61 -4.15 3.20; Ru(l) 3.67 -2.48 3.05"}, "notes": ["Ru(Me-amd)2(CO)2* is bound differently on the clean face (Ru to 1 Al; N to 1 Al; O to 1 Al (×2); C to 1 Al), so the two faces' values are of unlike states."], "doubts": ["Some of these results are doubtful; see the notes after them."], "notes_on_the_results": {"doubts": ["Ru(Me-amd)2(CO)2* has a moment in r²SCAN+rVV10 that differs from rev-vdW-DF2's by over 2 μB, so that energy may include the slab's own magnetism.", "In rev-vdW-DF2 1 of 5 starts of Ru(Me-amd)2(CO)2* didn't stay as they were. The lowest of those became Ru(Me-amd)(CO)2* + Me-amd*, 0.25 eV below the given state, which may be short-lived.", "The layer alone has a moment in r²SCAN+rVV10 and RPBE that differs from rev-vdW-DF2's by over 2 μB, so that energy may include the slab's own magnetism."]}, "run_times": ["a search for a fragment's layers with the learned potential PET-MAD (164 atoms): 3,886 s on 16 vCPUs (AMD EPYC).", "anneals by molecular dynamics, and relaxations with a learned potential, and not DFT (162 atoms): 92 s on one shared H100.", "relaxations with a learned potential, and not DFT, 2 runs (162 to 197 atoms): 1 to 81 s each on one shared H100.", "rev-vdW-DF2 relaxation of a slab in our DFT code, 7 runs (162 to 197 atoms): 983 to 2,762 s each on 16 vCPUs (AMD EPYC, Intel Xeon).", "rev-vdW-DF2 single point on a slab in our DFT code, with a search for lower electronic states, 4 runs (162 to 197 atoms): 1,925 to 6,547 s each on 32 vCPUs (AMD EPYC, Intel Xeon).", "a search for a fragment's poses with the learned potential PET-MAD (197 atoms): 2,794 s on 16 vCPUs (AMD EPYC).", "a run of our DFT code that needed more memory (197 atoms): 2,750 s on 16 vCPUs (AMD EPYC).", "rev-vdW-DF2 relaxation of a slab in our DFT code (197 atoms): 1,259 s on 32 vCPUs (AMD EPYC).", "r²SCAN+rVV10 single point on a slab in our DFT code, with a search for lower electronic states, 2 runs (162 to 197 atoms): 793 to 1,398 s each on 32 vCPUs (AMD EPYC).", "optB88-vdW single point on a slab in our DFT code, with a search for lower electronic states, 2 runs (162 to 197 atoms): 394 to 471 s each on 32 vCPUs (AMD EPYC).", "RPBE single point on a slab in our DFT code, with a search for lower electronic states, 2 runs (162 to 197 atoms): 288 to 498 s each on 32 vCPUs (AMD EPYC).", "rev-vdW-DF2 single point on a slab in our DFT code, with a search for lower electronic states (162 atoms): 804 s on 16 vCPUs (Intel Xeon).", "rev-vdW-DF2 force constants of an adsorbate by finite differences in our DFT code, 6 runs (197 atoms): 3,307 to 7,425 s each on 16 vCPUs (AMD EPYC, Intel Xeon)."]}